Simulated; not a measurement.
{"formula": "BaAuF6", "space_group": "P-1", "property": "refractive index and optical absorption", "method": {"name": "r²SCAN by independent particles, moved to HSE06's gap, without excitons, local fields, phonons or spin–orbit coupling", "program": "dft", "known_error": "We have no test on magnets, and in our tests on 54 other crystals with direct gaps over 1.2 eV, it missed the refractive index measured below the gap by 3% on average."}, "notes": ["Spin–orbit coupling, which is left out, narrows the band gap by an estimated 0.07 eV, and may move the onsets by as much.", "The onsets share the error of HSE06's gap. We have no test on such magnets, and in our tests on 44 magnetic insulators of 3d metals HSE06 missed the measured gap by 0.7 eV on average.", "The remaining notes are on the crystal's structure and ground state.", "r²SCAN can choose the wrong magnetic order, or give one to a crystal that really has none."], "caution": "Some of these results are doubtful; see the notes after them.", "structure": {"cell": {"a": 4.681, "b": 5.037, "c": 5.121, "alpha": 95.88, "beta": 98.38, "gamma": 98.03}, "sites": [["Ba", "1a", 0, 0, 0], ["Au", "1h", 0.5, 0.5, 0.5], ["F", "2i", 0.1543, 0.56, 0.2688], ["F", "2i", 0.269, 0.1654, 0.5564], ["F", "2i", 0.4367, 0.7462, 0.851]], "relaxed_in": "r²SCAN", "starting_structure": "a calculated one from the Alexandria database"}, "values": {"refractive_index_at_long_wavelengths": 1.8, "electronic_permittivity": 3.25, "refractive_index_at_589_nm": 1.9, "refractive_index_at_589_nm_by_polarisation": {"at 40° from b": 1.77, "nearly perpendicular to the bc plane": 1.81, "at 46° from c": 2.11}, "birefringence_at_long_wavelengths": 0.183, "birefringence_at_589_nm": 0.34, "abbe_number": null, "onset_of_direct_absorption_at_1_per_μm_eV": 2.65, "onset_above_band_gap_eV": 0.05, "onset_of_direct_absorption_at_10_per_μm_eV": 2.65, "direct_absorption_at_589_nm_per_μm": 0, "efficiency_of_an_ideal_solar_cell_0.5_μm_thick_by_direct_absorption_percent": 5.0}, "ground_state": {"method": "r²SCAN", "program": "dft", "energy_above_hull_meV_per_atom": 22, "magnetic_order": "antiferromagnetic"}, "notes_on_the_results": {"notes": ["Every transition is moved up by 1.37 eV, which makes the least direct gap 2.65 eV, as in HSE06. The band gap in HSE06 is 2.60 eV, and without phonons nothing is absorbed between the two.", "The transition across r²SCAN's least direct gap is weak: its Kane energy 2|p|²/m is 0.04 eV, as a mean over polarisations. No transition at that point up to 3.0 eV higher has a mean Kane energy of 1 eV. But absorption is strong just above that gap, so the transition across the least direct gap doesn't describe the edge.", "The polarisations' onsets lie close together: their spread, from where one reaches 1 per μm to where all do, is 0.01 eV.", "Up to 10 eV, the mean ε₂, smoothed by 0.1 eV, has peaks of 4.6 at 4.8 eV, 2.0 at 6.2 eV and 5.6 at 7.4 eV.", "The mean index rises by 0.3088 from 656 to 486 nm, for an Abbe number of 2.9, which doesn't count, since the crystal absorbs at or near those wavelengths.", "Sunlight (AM1.5G) offers 5.0 mA/cm² above the band gap of 2.60 eV, of which a film 500 nm thick on a mirror, with no reflection at its front, absorbs 2.4. With only the radiative loss of a perfect absorber with that gap, a film's efficiency would be 5.0%. That is as uncertain as the absorption near the edge.", "The shift exceeds the gap that it corrects, so the strength of the absorption near the edge is uncertain. Where that absorption is strong, the index is uncertain too, even at long wavelengths. In a magnet one shift for all transitions is crude, and those within an ion's own shell, which colour many such crystals, are missing. If p, d or f levels of Au form a band edge, spin–orbit coupling mixes them, which can brighten a weak or forbidden transition, though not one that parity forbids.", "The remaining notes are on the crystal's structure and ground state.", "The crystal's relaxation began in space group R-3 with 8 atoms in the primitive cell, and didn't keep that symmetry.", "Without a U, the gap in r²SCAN of a compound with moments on an open d shell can be several times too narrow."]}, "run_times": {"this_property": ["HSE06 single point with band energies (16 atoms, 32 k-points, bands at 11 k-points, spin-polarised): 37 s on 16 vCPUs (AMD EPYC).", "r²SCAN single point with independent-particle optics (16 atoms, 168 k-points, 84-point k-mesh for the optics, 131 bands, k·p interpolation between the k-points, spin-polarised): 44 s on 16 vCPUs (AMD EPYC).", "r²SCAN single point with independent-particle optics (16 atoms, 168 k-points, 1 k-point for the optics, 32 empty bands, spin-polarised): 63 s on 16 vCPUs (Intel Xeon).", "Together these used 38 vCPU-minutes."]}}